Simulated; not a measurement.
{"property": "XPS core-level shifts at a defect", "host": "hafnon, HfSiO₄", "formula": "HfSiO4", "space_group": "I4_1/amd", "defect": "La on a site of Hf next to Si on a site of Hf", "symbol": "La_Hf–Si_Hf(-1)", "charge": -1, "series": ["Core-level shifts of the host's atoms around a guest on a site of Hf next to Si on a site of Hf in hafnon, HfSiO₄"], "method": "Every value is calculated by DFT, and not measured, in the plane-wave PAW program VASP 6.6.1. The cell has 180 sites, on a lattice from r²SCAN in our DFT code, with one mean-value k-point, a cutoff of 410 eV and the PAW files Hf_sv_GW, La, O and Si_GW. The start is the lowest state of this charge in an earlier search of many sites, shapes and spins, in r²SCAN and HSE06. Its relaxation is in the meta-GGA r²SCAN, as a closed shell. That state's bonds, charges and core levels are used to choose at most three atoms, within 5.5 Å of the defect. On that structure, r²SCAN, the screened hybrid HSE06 and the GGA PBEsol give each one's binding energy as the difference of two total energies (ΔSCF), without and with a whole core hole. Its electron leaves the cell, the valence electrons relax, and the atoms and the other core electrons are held. The hole has no spin, and there is no spin–orbit coupling. Such an energy holds a constant of the PAW file, so only its shift is given, from a reference in the same supercell. Our own code aligns each cell with the perfect one by its far atoms' core levels, and takes out the potential of a charged defect's images, as Kumagai and Oba's point charges (Phys. Rev. B 89, 195205) in the crystal's calculated static permittivity. Bader charges are from critic2, with the smooth valence density summed in the whole density's basins, so they can differ from all-electron ones. The warm-ups start from neutral atoms' density, which in a charged cell draws a harmless warning from VASP's mixer (BRMIX).", "definitions": "A positive shift is to a higher binding energy. It's that between two peaks of one sample, with one Fermi level, in the limit of few defects. A defect that moves the Fermi level also moves all the peaks together, which isn't counted. A charged defect's own potential is counted, with no screening by free carriers or by a nearby defect of the other sign. The initial-state part is from the Kohn–Sham core level in the ground state, and the screening part is the rest, which is negative where the electrons screen the hole better than at the reference. The final state is the one that an SCF with a closed shell reached, and there are no satellites, widths or intensities. Few atoms lie beside a dilute defect, so a shift doesn't show that its peak could be seen. A small v is a vacancy.", "lab_check": "This method missed its lab check, whose mark was a mean miss of 25%. On 36 shifts of a host's atom with one or two known bonds changed, r²SCAN's mean miss was 0.63 eV, or 56% of the measured shifts' mean size (59% in HSE06 and 52% in PBEsol). Of the 34 that were measured at 0.3 eV or more, it gave 33 the right sign and 1 almost no shift, but it gave the smaller shift of Si–H in silicon the wrong sign. All are lines of O, C, Si, Ge or As, so no metal's line was checked, and none was measured at a lone defect in a bulk crystal. They are of the same bond at a surface, at an interface or in a film, where its strain, screening and charge differ. Our shift was too large in 13 of the 14 where our defect was charged (mostly O–H), and too small in 15 of the 22 where it was neutral. On 6 shifts between two forms of a guest, mostly in heavily doped or implanted samples, r²SCAN's mean miss was 2.55 eV (89%), with every sign right. Most of that miss is from two shifts in SiO₂ between forms of opposite charge, which it made about 2.5 times too large.", "known_error": "In our tests in r²SCAN, a cell about twice as large moved 35 shifts at 16 charged defects by a mean 0.02 eV (1.5% of their mean size) and at most 0.08, and 12 shifts at 6 neutral ones by a mean 0.04 eV (6%) and at most 0.15, at a deep defect in silicon. A cutoff of 600 eV with harder PAW files for the light elements moved 20 shifts by a mean 0.01 eV (0.7%). Like atoms' core levels in the perfect cells differ by up to 0.04 eV, and mostly by under 0.01, so a shift of under 0.1 eV means little. Searching 61 defects again, with three times the random moves, found a lower state at 7 of their 183 stable charges (4%).", "notes": ["La's own line isn't given, as charge that falls into its 4f shell splits that line.", "In our tests on a few gas molecules, the frozen core of this PAW file for Si made Si 2p shifts about 10% larger than all-electron ΔSCF's in PySCF with bonds to F or Cl, and about 20% with bonds to O."], "lines": [{"line": "Si 2p", "atom": "Si2", "which": "part of the defect itself, on no site of Si's own or sharing one", "neighbours_in_r²SCAN": "5 O at 1.72 to 1.84 Å", "Bader_charge_in_r²SCAN_e": 3.21, "against": "the line of Si in the perfect crystal", "shift_eV": {"r²SCAN": 2.1, "HSE06": 2.18, "PBEsol": 1.94}, "agreement_between_methods": "The three methods agree on the sign. They span 0.24 eV, or 12% of their mean size.", "parts_in_r²SCAN_eV": {"initial_state": 2.35, "screening": -0.25}, "alignment_and_images_included_in_r²SCAN_eV": -0.24, "reference_sites_in_r²SCAN": [{"neighbours": "4 O at 1.62 Å", "Bader_charge_e": 3.19}]}, {"line": "O 1s", "atom": "O4", "which": "the O whose bonds the defect changes most, or one of several such, which is on or near a site of its own, 1.8 Å from the nearest part of the defect", "neighbours_in_r²SCAN": "2 Si at 1.66 to 1.77 Å and 1 La at 2.50 Å", "Bader_charge_in_r²SCAN_e": -1.6, "against": "the line of O in the perfect crystal", "shift_eV": {"r²SCAN": 0.36, "HSE06": 0.36, "PBEsol": 0.33}, "agreement_between_methods": "The three methods agree on the sign. They span 0.03 eV, or 9% of their mean size.", "parts_in_r²SCAN_eV": {"initial_state": 0.23, "screening": 0.13}, "alignment_and_images_included_in_r²SCAN_eV": -0.24, "reference_sites_in_r²SCAN": [{"neighbours": "1 Si at 1.62 Å and 2 Hf at 2.12 to 2.26 Å", "Bader_charge_e": -1.48}]}, {"line": "O 1s", "atom": "O15", "which": "of the O at and around the defect, the one with the largest initial-state shift, which is on or near a site of its own, 2.7 Å from the nearest part of the defect", "neighbours_in_r²SCAN": "1 Si at 1.60 Å and 1 Hf at 2.11 Å", "Bader_charge_in_r²SCAN_e": -1.48, "against": "the line of O in the perfect crystal", "shift_eV": {"r²SCAN": -1.39, "HSE06": -1.41, "PBEsol": -1.33}, "agreement_between_methods": "The three methods agree on the sign. They span 0.08 eV, or 6% of their mean size.", "parts_in_r²SCAN_eV": {"initial_state": -1.33, "screening": -0.06}, "alignment_and_images_included_in_r²SCAN_eV": -0.23, "reference_sites_in_r²SCAN": [{"neighbours": "1 Si at 1.62 Å and 2 Hf at 2.12 to 2.26 Å", "Bader_charge_e": -1.48}]}], "structure_in_r²SCAN": {"shape": "One La lies on an 8-fold site of Hf, with 8 O at 2.30 to 2.50 Å. One Si lies 0.50 Å from an 8-fold site of Hf, with 5 O at 1.72 to 1.84 Å. Those two atoms are 3.48 Å apart.", "largest_force_eV_per_Å": 0.03, "triplet_above_the_closed_shell_at_this_structure_and_k_point_eV": 5.75, "nearest_and_most_shifted_atoms": {"columns": "atom, x, y and z (Å from the defect's middle), Bader charge (e), and initial-state shift (eV; Hf 4f, O 1s and Si 2p) from its own site in the perfect crystal, or for one of the defect's own atoms from its reference", "rows": ["La1 1.500 0.239 -0.848 +2.22 –", "Si2 -1.500 -0.239 0.848 +3.21 +2.35", "O3 -1.583 -1.891 0.373 -1.58 +0.71", "O4 0.182 0.127 1.270 -1.60 +0.23", "O5 -0.988 0.118 -0.831 -1.59 +0.05", "O6 -3.257 0.152 1.011 -1.58 +0.45", "O7 -1.607 -0.948 2.543 -1.57 +0.31", "O8 1.687 2.497 -0.459 -1.49 -0.72", "O9 1.694 -2.039 -0.437 -1.50 -0.69", "O10 3.862 0.232 -1.200 -1.49 -0.73", "O11 1.657 -1.058 -2.907 -1.50 -0.48", "O12 1.678 1.522 -2.915 -1.50 -0.50", "O13 2.814 0.220 1.214 -1.50 -0.48", "O14 -1.596 1.554 2.770 -1.49 -1.00", "O15 -1.566 2.381 0.330 -1.48 -1.33", "Si16 -1.578 0.262 3.682 +3.19 -0.28", "O17 -3.246 0.220 -1.740 -1.47 -1.26", "Hf18 -4.988 0.235 -0.892 +2.71 -0.74"]}, "primitive_cell_Å": ["3.2906 3.2906 2.9854", "-3.2906 -3.2906 2.9854", "3.2906 -3.2906 -2.9854"], "supercell_matrix": [[3, 1, 1], [-1, 0, 2], [-2, -3, -2]], "nearest_image_Å": 13.7}, "run_times": ["r²SCAN relaxation in VASP, with core levels and a triplet's single point (180 atoms): 1,761 s on 16 vCPUs (AMD EPYC).", "r²SCAN relaxation of the perfect cell in VASP, with core levels (180 atoms): 632 s on 16 vCPUs (AMD EPYC).", "r²SCAN single point in VASP, and its Bader charges in critic2, 2 runs (180 atoms): 383 to 389 s each on 16 vCPUs (AMD EPYC, Intel Xeon).", "r²SCAN single points without a core hole and with each, in VASP, from a semilocal warm-up, 3 runs (180 atoms): 957 to 1,316 s each on 16 vCPUs (AMD EPYC).", "HSE06 single point without a core hole, in VASP, from a semilocal warm-up, 2 runs (180 atoms): 2,178 to 2,858 s each on 16 vCPUs (AMD EPYC).", "HSE06 single point with a core hole, in VASP, from a semilocal warm-up, 5 runs (180 atoms): 1,985 to 3,349 s each on 16 vCPUs (AMD EPYC, Intel Xeon).", "PBEsol single points without a core hole and with each, in VASP, from a semilocal warm-up, 3 runs (180 atoms): 499 to 1,004 s each on 16 vCPUs (AMD EPYC).", "PBEsol single point without a core hole, in VASP, from a semilocal warm-up (180 atoms): 259 s on 16 vCPUs (AMD EPYC)."]}